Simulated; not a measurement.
{"formula": "Ac(SeO4)Cl", "space_group": "C2/m", "property": "orbital make-up of the electronic states", "method": {"name": "r²SCAN, with Löwdin's projections of the states", "program": "our DFT code", "known_error": "In our tests on 61 crystals, our DFT code and VASP agreed within 0.05 eV on a centre and 1 point on a share nine times in ten, but another choice of orbitals often changes a share by 10 to 60% of itself, and typically moves a centre by 0.1 eV, or by 0.3 for an early metal's d and 0.7 for a metal's p."}, "notes": ["Our DFT code projects the states on free atoms' orbitals, made orthogonal by Löwdin's method, and our own script averages over energy, so counts and shares are approximate.", "A shell's centre is the mean energy of the middle 80% of its filled states, over all its element's atoms, and its marks are the means around their 10% and 90% points. Its count includes its share of the bonds, so a formally empty shell has one too.", "What a shell has below the lowest energy that is counted, as in the 2s bands of N, O and F, is left out, so its count can be short.", "Energies are from the valence-band top, and states are counted down to −12 eV. A shell may have gaps between its marks, so its centre is a mean and needn't be a level. Weight in a distant band can pull a mark far out, and the centre too.", "The shares of the highest filled and the lowest empty state are means over any states that are degenerate with them. Those within 0.3 eV can differ, since a flatter band nearby can outweigh that state.", "The d shell of Ac is wide enough to take in part of the neighbours' states, so its weight in the filled states can be too high.", "The f shell of Ac is empty in the free atom, so its count is mixed in from other states, and its weight in the filled states depends much on the projection.", "r²SCAN puts the empty f levels of Ac too low, so their share of the lowest empty states can be too high.", "These states are calculated without spin–orbit coupling, which would split Se 4p.", "The remaining notes are on the crystal's structure and ground state.", "The gap in r²SCAN is typically 20 to 30% too narrow, by our tests."], "caution": "Some of these results are doubtful; see the notes after them.", "values": {"filled_shells": {"Ac 6d": {"electrons_per_atom": 1.0, "centre_eV": -3.13, "lower_mark_eV": -7.1, "upper_mark_eV": -0.8}, "Ac 5f": {"electrons_per_atom": 0.4, "centre_eV": -2.41, "lower_mark_eV": -6.5, "upper_mark_eV": -0.6}, "Se 4p": {"electrons_per_atom": 1.4, "centre_eV": -6.09, "lower_mark_eV": -6.4, "upper_mark_eV": -4.8}, "Cl 3p": {"electrons_per_atom": 5.4, "centre_eV": -0.74, "lower_mark_eV": -1.7, "upper_mark_eV": -0.2}, "O 2p": {"electrons_per_atom": 4.7, "centre_eV": -2.89, "lower_mark_eV": -6.3, "upper_mark_eV": -1.3}}, "shares_within_0.3_eV_of_the_valence_band_top_percent": {"Cl 3p": 92, "O 2p": 2, "Ac 6d": 2, "Ac 5f": 2, "the rest": 2}, "shares_within_0.3_eV_of_the_conduction_band_bottom_percent": {"O 2p": 32, "Ac 6d": 11, "Ac 5f": 3, "Cl 3p": 1, "the rest": 53}, "shares_of_the_highest_filled_state_percent": {"Cl 3p": 93, "Ac 5f": 2, "O 2p": 2, "Ac 6d": 2, "the rest": 2}, "shares_of_the_lowest_empty_state_percent": {"O 2p": 27, "Ac 5f": 2, "Ac 6d": 2, "the rest": 68}}, "structure": {"cell": {"a": 10.514, "b": 7.601, "c": 7.052, "beta": 103.82}, "sites": [["Ac", "4i", 0.2271, 0, 0.1467], ["Se", "4i", 0.3653, 0, 0.7416], ["Cl", "4i", 0.0294, 0, 0.7661], ["O", "4i", 0.2857, 0, 0.5139], ["O", "4i", 0.4777, 0, 0.237], ["O", "8j", 0.1799, 0.3305, 0.1404]], "relaxed_in": "r²SCAN", "starting_structure": "a calculated one from the Alexandria database"}, "ground_state": {"method": "r²SCAN", "program": "our DFT code", "energy_above_hull_meV_per_atom": 4, "magnetic_order": "none"}, "notes_on_the_results": {"notes": ["The rest of the states lies in shells that aren't named, such as most elements' outer s, or in no orbital, as between the atoms. At the conduction-band bottom it is so large that the named shells are a poor description. Most metals' empty p shells aren't projected on, so their neighbours' counts and shares take in part of that weight."]}, "run_times": {"this_property": ["Our DFT code, r²SCAN single point with density of states (14 atoms, 4×4×4 k-mesh, 648-point k-mesh for the density of states): 40 s on 16 vCPUs (Intel Xeon)."]}}